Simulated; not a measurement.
{"material": "amorphous Sc₄₀Hf₃₁Al₂₉ oxide", "family": "amorphous high-κ oxides", "design": {"base": "Hf", "second": "Al", "second_percent": 29, "third": "Sc", "third_percent": 40, "fourth": null, "fourth_percent": 0, "nitrogen": 0}, "nominal_atomic_percent": {"Al": 10.92, "Hf": 11.68, "O": 62.34, "Sc": 15.07}, "method": "One cell of this glass, which learned potentials quenched from the melt and DFT then relaxed. One cell's values scatter about the glass's. Springs kept the hot anions from pairing. So fast a quench leaves more disorder than a real glass has, and the composition may really crystallise or unmix. VASP then calculated the cells in r²SCAN+rVV10 at one k-point, without spin. A cell counts as relaxed if no force is over 0.15 eV/Å. A learned potential proposes how the ions follow a strain or a field, and directions in which it slides are pinned. That can leave one cell's modulus a fifth too high. The moduli are Voigt's averages, an upper bound. Neighbours are counted within 1.32 times the cation's usual distance to its three nearest anions, and their means are over the cations. The mean bond length averages each kind of bond's median. The formation energy is from the elements' crystals and molecules, whose runs had their own cutoff and k-meshes, with no correction. The electrons' responses are plain r²SCAN's. The spectrum is of independent electrons on a finer mesh, with the empty bands raised by HSE06's shift. Tauc's line is fitted where α is 30,000 to 200,000 per cm, and no gap is given where it ends well below the cells' lowest transitions. The index is at 633 nm, from ε∞ in a finite field, with that spectrum's dispersion.", "check_against_measurements": {"summary": "Against measurements on dense films and bulk glasses of oxides and oxynitrides, this method's mean error, and its root-mean-square error in a change, were: density 1% low and 5% (45 cases); Young's modulus 18% low and 21% (29 cases); index 1% high and 3% (34 cases); dielectric constant κ 3% low and 37% (76 cases); Tauc gap 13% low and 23% (31 cases, and 1 with no value). Over amorphous materials of all sorts, they were 1% high and 2% for 50 bond lengths, and 1% high and 13% for 53 coordination numbers. No formation energy or thermal conductivity was compared.", "properties": {"density": {"bar": "met", "least_change_taken_as_resolved": "12%"}, "Young's modulus": {"bar": "missed, with an error in a change of 21% (23% among films), against a bar of 11% and 64% for predicting no change", "least_change_taken_as_resolved": "26%"}, "refractive index": {"bar": "missed, with an error in a change of 4.1% among films, against a bar of 3.5% and 19% for predicting no change", "least_change_taken_as_resolved": "7%"}, "dielectric constant κ": {"bar": "missed, with an error in a change of 37% (45% among films), against a bar of 15% and 90% for predicting no change", "least_change_taken_as_resolved": "57%"}, "Tauc gap": {"bar": "missed, with an error in a change of 23%, against a bar of 9% and 39% for predicting no change", "least_change_taken_as_resolved": "26%"}, "mean bond length": {"bar": "missed, with an error in a change of 2.7% among films, against a bar of 2% and 22% for predicting no change", "least_change_taken_as_resolved": "4%"}, "mean coordination number": {"bar": "missed, with an error in a change of 13% (15% among films), against a bar of 10% and 69% for predicting no change", "least_change_taken_as_resolved": "17%"}}}, "atoms_in_the_cell": {"Al": 11, "Hf": 11, "O": 61, "Sc": 15}, "density_g_per_cm3": 5.759, "youngs_modulus_gpa": 170.015, "mean_coordination": 5.838, "mean_bond_length_angstrom": 2.044, "formation_energy_ev_per_atom": -3.607, "static_dielectric_constant": 18.422, "refractive_index": 2.01, "tauc_gap_ev": 5.586, "bulk_modulus_gpa": 131.936, "shear_modulus_gpa": 66.142, "electronic_dielectric_constant": 3.93, "hse06_gap_between_levels_at_gamma_ev": 5.42, "failures": [], "structure_from_the_learned_potential": {"cubic_cell_side_angstrom": 10.405, "positions_angstrom": {"Al": [[6.815, 0.887, 8.789], [5.689, 4.406, 9.201], [3.272, 7.25, 2.773], [5.555, 9.907, 2.433], [1.133, 6.683, 1.028], [0.203, 7.686, 8.515], [8.484, 5.725, 9.221], [1.878, 9.977, 4.462], [3.392, 4.503, 7.006], [2.365, 7.318, 5.935], [7.904, 6.559, 5.281]], "Hf": [[9.022, 3.97, 4.449], [1.404, 1.964, 6.451], [0.845, 0.632, 9.315], [7.321, 2.523, 1.251], [4.199, 4.826, 1.334], [8.721, 8.919, 0.799], [3.972, 9.933, 8.346], [4.156, 1.866, 0.716], [10.098, 7.513, 3.547], [9.908, 0.902, 3.286], [10.141, 3.471, 1.298]], "O": [[0.506, 0.438, 5.267], [1.384, 0.166, 2.911], [1.05, 4.911, 1.084], [5.96, 10.03, 4.166], [1.946, 3.537, 7.571], [2.212, 5.485, 5.716], [1.138, 6.897, 9.715], [6.997, 4.685, 4.798], [8.631, 4.516, 0.239], [0.123, 9.804, 0.383], [2.376, 1.062, 0.239], [3.425, 10.374, 5.058], [2.391, 0.745, 7.84], [3.363, 5.468, 3.143], [7.255, 4.68, 8.396], [8.537, 1.865, 4.508], [8.874, 7.284, 8.366], [2.817, 9.102, 9.786], [0.387, 2.876, 3.117], [4.093, 3.059, 2.446], [9.105, 1.56, 1.593], [6.849, 9.016, 1.551], [5.024, 5.833, 9.962], [5.659, 2.132, 5.237], [3.439, 8.289, 7.072], [5.24, 8.32, 9.158], [6.33, 7.272, 5.7], [1.271, 8.387, 4.868], [0.856, 7.201, 6.987], [8.305, 3.893, 2.511], [4.599, 4.742, 5.741], [7.301, 1.976, 7.369], [9.184, 7.802, 5.317], [0.202, 3.439, 5.634], [3.092, 6.557, 0.903], [6.119, 1.167, 1.81], [5.113, 0.913, 9.454], [4.396, 8.448, 2.06], [3.752, 7.489, 4.541], [0.282, 2.627, 9.989], [8.197, 6.593, 3.511], [7.611, 6.973, 0.066], [3.916, 0.415, 2.204], [5.706, 10.015, 7.139], [4.773, 3.672, 7.93], [1.601, 7.812, 2.38], [7.757, 2.001, 9.813], [0.158, 5.478, 3.83], [5.83, 5.897, 2.146], [10.228, 1.601, 7.756], [10.028, 4.819, 8.543], [5.737, 3.508, 0.371], [2.868, 5.636, 8.252], [2.671, 2.632, 4.972], [3.208, 3.608, 0.006], [9.283, 9.386, 2.833], [0.252, 9.394, 8.227], [8.909, 5.292, 6.055], [9.741, 7.139, 1.443], [7.7, 9.794, 9.408], [8.178, 9.754, 6.633]], "Sc": [[6.182, 3.614, 6.423], [7.879, 5.813, 1.765], [7.184, 8.562, 7.955], [2.348, 9.742, 1.323], [3.404, 7.154, 9.27], [10.054, 9.247, 6.333], [1.865, 4.276, 4.04], [1.64, 4.422, 9.421], [8.946, 2.965, 8.522], [5.716, 7.575, 0.595], [0.385, 5.212, 6.702], [7.106, 0.756, 5.619], [5.303, 5.841, 4.371], [4.913, 8.898, 5.493], [4.192, 1.655, 4.042]]}}, "structure_relaxed_by_dft": {"cubic_cell_side_angstrom": 10.408, "positions_angstrom": {"Al": [[6.82, 0.889, 8.794], [5.686, 4.411, 9.206], [3.272, 7.252, 2.77], [5.552, 9.911, 2.43], [1.13, 6.68, 1.033], [0.215, 7.698, 8.525], [8.491, 5.732, 9.234], [1.875, 9.975, 4.467], [3.39, 4.502, 7.003], [2.364, 7.32, 5.941], [7.896, 6.534, 5.284]], "Hf": [[9.038, 3.951, 4.45], [1.406, 1.956, 6.447], [0.843, 0.64, 9.317], [7.321, 2.528, 1.256], [4.193, 4.829, 1.339], [8.721, 8.92, 0.797], [3.971, 9.946, 8.353], [4.157, 1.869, 0.709], [10.098, 7.514, 3.55], [9.921, 0.894, 3.282], [10.146, 3.474, 1.3]], "O": [[0.503, 0.432, 5.267], [1.392, 0.163, 2.913], [1.059, 4.907, 1.089], [5.946, 10.04, 4.169], [1.947, 3.535, 7.569], [2.211, 5.491, 5.712], [1.147, 6.909, 9.725], [6.992, 4.717, 4.788], [8.641, 4.51, 0.241], [0.113, 9.807, 0.379], [2.376, 1.056, 0.236], [3.421, 10.38, 5.065], [2.391, 0.751, 7.845], [3.361, 5.473, 3.152], [7.254, 4.694, 8.41], [8.553, 1.858, 4.518], [8.888, 7.301, 8.396], [2.82, 9.107, 9.787], [0.382, 2.866, 3.121], [4.089, 3.06, 2.448], [9.103, 1.565, 1.593], [6.848, 9.029, 1.546], [5.017, 5.838, 9.963], [5.681, 2.148, 5.215], [3.437, 8.297, 7.074], [5.242, 8.328, 9.157], [6.338, 7.282, 5.737], [1.271, 8.381, 4.865], [0.859, 7.2, 6.997], [8.308, 3.895, 2.515], [4.597, 4.743, 5.737], [7.296, 1.979, 7.371], [9.199, 7.759, 5.34], [0.229, 3.447, 5.625], [3.096, 6.565, 0.911], [6.111, 1.171, 1.815], [5.118, 0.915, 9.462], [4.404, 8.449, 2.072], [3.749, 7.493, 4.545], [0.294, 2.634, 9.991], [8.188, 6.62, 3.507], [7.607, 6.967, 0.074], [3.914, 0.413, 2.196], [5.707, 10.023, 7.143], [4.774, 3.68, 7.928], [1.593, 7.806, 2.388], [7.757, 2.011, 9.815], [0.146, 5.467, 3.813], [5.828, 5.901, 2.147], [10.229, 1.617, 7.755], [10.029, 4.829, 8.55], [5.735, 3.515, 0.373], [2.861, 5.637, 8.248], [2.685, 2.634, 4.979], [3.21, 3.61, 0.005], [9.291, 9.382, 2.835], [0.268, 9.405, 8.218], [8.905, 5.253, 6.059], [9.746, 7.136, 1.437], [7.7, 9.797, 9.405], [8.179, 9.75, 6.625]], "Sc": [[6.183, 3.629, 6.419], [7.874, 5.813, 1.776], [7.174, 8.559, 7.939], [2.353, 9.741, 1.32], [3.41, 7.158, 9.266], [10.052, 9.233, 6.332], [1.87, 4.264, 4.041], [1.645, 4.414, 9.42], [8.948, 2.975, 8.522], [5.716, 7.579, 0.597], [0.387, 5.215, 6.706], [7.113, 0.757, 5.616], [5.297, 5.849, 4.369], [4.911, 8.9, 5.501], [4.203, 1.652, 4.036]]}}, "run_times": ["melt and quench on the learned potential PET-MAD-S 1.6 (with VASP's single points, to correct its pressure), 6 runs (98 to 101 atoms): 7,280 to 10,191 s each on 4 vCPUs (AMD EPYC).", "r²SCAN+rVV10 relaxation in VASP, 6 runs (98 to 101 atoms): 362 to 2,860 s each on 16 vCPUs (AMD EPYC, Intel Xeon).", "r²SCAN response to a field in VASP, 4 runs (98 to 101 atoms): 770 to 2,169 s each on 16 vCPUs (AMD EPYC, Intel Xeon).", "r²SCAN+rVV10 force constants in VASP, 4 runs (98 to 101 atoms): 756 to 1,301 s each on 16 vCPUs (AMD EPYC).", "r²SCAN+rVV10 elastic constants in VASP, 6 runs (98 to 101 atoms): 818 to 2,584 s each on 16 vCPUs (AMD EPYC, Intel Xeon).", "HSE06 levels in VASP, 4 runs (98 to 101 atoms): 169 to 331 s each on 16 vCPUs (AMD EPYC, Intel Xeon).", "r²SCAN optical spectrum in VASP, 4 runs (98 to 101 atoms): 547 to 1,132 s each on 16 vCPUs (AMD EPYC)."]}